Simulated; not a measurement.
{"formula": "CrRh2Zn", "space_group": "P4/mmm", "property": "Bader charges", "method": {"name": "r²SCAN, with Bader's analysis of the density", "program": "our DFT code", "known_error": "In our tests on over 100 crystals, our DFT code's and VASP's mean charges of an element differed by 0.01 e in the median, and by about 0.3 e at most, in perchlorates, where our DFT code's match a calculation with all the electrons."}, "notes": ["A Bader charge is not an oxidation state: in a salt it's usually smaller, and in an alloy it also counts how the atoms share the space.", "Our own script averages the atoms' charges, and gives any maximum of the density on a bond between two like atoms of a non-metal or metalloid to those atoms.", "Electrons between the atoms, as in an electride, count as an atom's unless the density has a maximum there.", "The remaining notes are on the crystal's structure and ground state.", "r²SCAN puts the magnetic metals Cr, Fe and Co too low in energy beside many of their compounds, so one that has been made can seem unstable, most of all where that element is among its competing phases.", "r²SCAN can give a metal moments that are too large, or that the real one lacks, and can choose the wrong order."], "caution": "The crystal's structure or ground state is in some doubt; see the notes after the results.", "structure": {"cell": {"a": 3.003, "c": 5.965}, "sites": [["Cr", "1a", 0, 0, 0], ["Rh", "2h", 0.5, 0.5, 0.2475], ["Zn", "1b", 0, 0, 0.5]], "relaxed_in": "r²SCAN", "starting_structure": "a guess, made by putting other elements into a known structure and scaling its cell"}, "values": {"mean_charges_e": {"Cr": 0.99, "Rh": -0.7, "Zn": 0.4}, "mean_basin_volumes_Å3": {"Cr": 9.7, "Rh": 16.7, "Zn": 10.7}}, "ground_state": {"method": "r²SCAN", "program": "our DFT code", "energy_above_hull_meV_per_atom": 12, "magnetic_order": "antiferromagnetic"}, "notes_on_the_results": {"notes": ["The remaining notes are on the crystal's structure and ground state.", "The crystal's relaxation moved far from the starting structure.", "The crystal lies 12 meV per atom above another structure of this formula, one built by analogy in space group Fm-3m.", "In its magnetic order, a distortion strains the crystal by up to 1.7%, which is averaged out in the structure that is given."]}, "run_times": {"this_property": ["Our DFT code, r²SCAN single point with Bader charges (8 atoms, 792 k-points, spin-polarised): 33 s on 16 vCPUs (Intel Xeon)."]}}